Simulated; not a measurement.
{"formula": "Ag2ZnGeSe4", "space_group": "I-4", "property": "piezoelectric response", "method": {"name": "r²SCAN, from the Berry phases and stresses of strained cells, the Born charges and the vibrations at Γ, at 0 K", "program": "dft", "known_error": "In our tests of r²SCAN on three crystals like wurtzite, d₃₃ was 2 to 20% from the measured one, and a soft crystal's coefficients, or those whose electrons' and atoms' parts largely cancel, can be much further off."}, "notes": ["The coefficients are the independent ones of one domain, in Voigt's notation, with x along a and y in the plane of a and b. e is for a held strain, and d for a free crystal.", "The remaining notes are on the crystal's structure and ground state.", "r²SCAN puts Cu's and Ag's filled d levels too high, so such a compound's gap is typically 0.6 to 1.1 eV too narrow, and can close."], "caution": "Some of these results are doubtful; see the notes after them.", "values": {"largest_longitudinal_e_C_per_m2": null, "largest_longitudinal_d_pC_per_N": null, "largest_shear_d_pC_per_N": null, "size_of_hydrostatic_d_pC_per_N": null, "largest_longitudinal_g_mV_m_per_N": null, "largest_thickness_coupling_k2_percent": null, "largest_shear_thickness_coupling_k2_percent": null, "largest_clamped_film_e31f_C_per_m2": null, "largest_harvesting_figure_GPa": null, "e_C_per_m2": null, "d_pC_per_N": null}, "structure": {"cell": {"a": 6.007, "c": 11.011}, "sites": [["Ag", "2a", 0, 0, 0], ["Ag", "2c", 0, 0.5, 0.25], ["Zn", "2b", 0, 0, 0.5], ["Ge", "2d", 0, 0.5, 0.75], ["Se", "8g", 0.2171, 0.2576, 0.6261]], "relaxed_in": "r²SCAN", "starting_structure": "a guess, made by putting other elements into another crystal's structure, and relaxing or resizing it with learned potentials"}, "ground_state": {"method": "r²SCAN", "program": "dft", "energy_above_hull_meV_per_atom": 0, "magnetic_order": "none"}, "notes_on_the_results": {"notes": ["The numbers that follow are only as calculated, and are too unsure to count as results. The response to a field didn't converge with the k-points. The DFT code puts the error of ε∞ at 0.6.", "Piezoelectric stress coefficients, with x along a and y in the plane of a and b: e₁₄ = 0.32, e₁₅ = 0.00, e₃₁ = −0.03 and e₃₆ = 0.03 C/m². Strain coefficients, for a free crystal, as calculated but too unsure to count: d₁₄ = 17.6, d₁₅ = 0.2, d₃₁ = −1.2 and d₃₆ = 1.1 pC/N.", "Elastic constants, with the atoms free and no field: C₁₁ = 73.5, C₁₂ = 49.6, C₁₃ = 49.0, C₃₃ = 64.3, C₄₄ = 18.2, C₆₆ = 25.0 and C₁₆ = −0.4 GPa.", "The longitudinal e is largest in size along (x, y, z) = (0.58, 0.58, 0.58), at +0.26 C/m². Of that, −0.69 comes from the electrons with the atoms held, and +0.95 from the atoms' shifts.", "A plate's most nearly longitudinal thickness vibration has a coupling k² of up to 0.8%, with the plate's normal along (x, y, z) = (0.57, 0.57, 0.60). Along it, the static permittivity with the cell held is 11.2, and the stiffness against stretching is 83 GPa. A shear thickness vibration's k² is too unsure to count as a result, since a small error in the forces would change it by more than a quarter.", "In a film that its substrate holds in the plane, the transverse coefficient e₃₁,f, which is the charge on its faces for a stretch in the plane, is up to 0.36 C/m² in size, with the film's normal along (x, y, z) = (0.50, 0.58, 0.64). The harvesting figure e₃₁,f²/ε is up to 1.3 GPa, with the normal along (x, y, z) = (0.50, 0.58, 0.64), where the film's relative permittivity is 11.3.", "The strain coefficients d are too unsure to count one by one, since together they would change by more than a quarter with C₁₁, C₂₂, … C₆₆ each 1 GPa stiffer and the vibrations stiffer by their likely error. Most of that change comes from the vibrations, the lowest of which is at 21 cm⁻¹. So stiffened, the largest longitudinal d would be 5.2 pC/N and the largest shear coefficient would be 13.0 pC/N. A plate's largest voltage coefficient g is less sensitive, and is 67.8 mV m/N in size, with the field along (x, y, z) = (0.57, 0.57, 0.58). The crystal isn't polar, so an equal pressure on all sides gives no polarisation.", "Those oversensitive figures came out as follows: the shear k² 5.3%, the largest longitudinal d 7.0 pC/N and the largest shear coefficient 17.6 pC/N.", "The electrons' and the atoms' parts largely cancel, so e and the figures that follow from it are rough."]}, "run_times": {"this_property": ["r²SCAN DFPT Γ-point phonons, permittivity and Born charges with their ground state (8 atoms, 200 k-points, 800-point k-mesh for the field's response in a reduced basis): 21 min on 16 vCPUs (AMD EPYC).", "r²SCAN DFPT permittivity and Born charges with their ground state (8 atoms, 800 k-points, 2,560-point k-mesh for the field's response in a reduced basis): 9.7 min on 32 vCPUs (AMD EPYC).", "r²SCAN single point with Berry-phase polarisation (8 atoms, 8×8×8 k-mesh): 81 s on 4 vCPUs (Intel Xeon).", "r²SCAN single point with Berry-phase polarisation, 4 runs (8 atoms, 8×8×8 k-mesh): 42 to 94 s each on 16 vCPUs, summing to 4.1 min.", "Together these used 12 vCPU-hours."]}}